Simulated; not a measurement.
{"formula": "CrNiRh2", "space_group": "P4/mmm", "property": "optical response and colour of a metal", "method": {"name": "r²SCAN", "program": "dft", "known_error": "In our tests on 21 metals, its reflectance near 633 nm missed the measured one by 4 percentage points in the median, but by 19 to 28 in copper, TiN and AuAl₂, and in an earlier test by 38 in VN."}, "notes": ["The spectrum is that of independent particles, without local fields or spin–orbit coupling. The free electrons' damping isn't calculated, but taken as 0.1 eV. The transitions between bands are smeared by 0.1 eV, and their lifetimes, which would smooth peaks and dips, are left out.", "A reflectance is a flat surface's at normal incidence, and the colour is that of its mirror reflection in daylight. They and ε are means over polarisations. The film is free-standing and has that mean ε, and the sunlight is AM1.5G. The sphere is far smaller than the wavelength, and a value for a range is a mean over photon energy.", "These are the figures of the magnetic order that is given, and can change much with that order. The plasma energy and colour can be far off if the moments are false.", "The lowest plasmon is taken as the first energy at which ε₁ rises through zero with an ε₂ under 2, or under 5 if that zero is sharp. The strongest peak of energy loss can lie far higher. Over 8 eV ε₁ often grazes zero, so the plasmon can be many eV wide, and another zero could have counted. Its energy hasn't been tested against measurement.", "The remaining notes are on the crystal's structure and ground state.", "r²SCAN puts the magnetic metals Cr, Fe and Co too low in energy beside many of their compounds, so one that has been made can seem unstable, most of all where that element is among its competing phases.", "r²SCAN can give a metal moments that are too large, or that the real one lacks, and can choose the wrong order."], "structure": {"cell": {"a": 3.768, "c": 3.622}, "sites": [["Cr", "1a", 0, 0, 0], ["Ni", "1c", 0.5, 0.5, 0], ["Rh", "2e", 0, 0.5, 0.5]], "relaxed_in": "r²SCAN", "starting_structure": "a calculated one, made by putting other elements into a structure from the Materials Project or the Crystallography Open Database and relaxing it with the learned potential PET-OMat"}, "values": {"unscreened_plasma_energy_of_free_electrons_eV": 6.11, "least_unscreened_plasma_energy_over_polarisations_eV": 5.78, "polarisation_of_plasmon_and_onset": "none, as they are those of the mean ε", "lowest_plasmon_eV": 9.24, "interband_onset_eV": null, "reflectance_percent": {"450 nm": 72, "550 nm": 68, "633 nm": 66, "650 nm": 65}, "permittivity_at_633_nm": {"ε1": -2.5, "ε2": 43}, "interband_ε2": {"0.5 eV": 76, "0.75 eV": 47, "1 eV": 38, "1.25 eV": 38, "1.5 eV": 37, "2 eV": 42, "3 eV": 18, "5 eV": 5.3}, "plasmonic_quality_−ε1/ε2_at_633_nm": 0.06, "colour_CIELAB": {"L*": 86, "a*": 0, "b*": -3, "C*": 3}, "sunlight_absorbed_by_an_opaque_piece_percent": 30, "daylight_through_a_10_nm_film_percent": 9, "width_of_hyperbolic_range_eV": 0.0, "absorption_of_a_small_sphere_in_water_um2_per_um3": {"400 to 700 nm": 7.9, "700 to 1350 nm": 3.5}, "mean_interband_ε2_from_800_to_2500_nm": 44}, "ground_state": {"method": "r²SCAN", "program": "dft", "energy_above_hull_meV_per_atom": 28, "magnetic_order": "ferrimagnetic"}, "notes_on_the_results": {"notes": ["The free electrons' plasma energy is 6.11 eV (6.3 across c and 5.8 along c). The mean ε₁ first rises through zero at 1.58 eV, but with an ε₂ of 38 that is too damped to count as a plasmon. The lowest zero that is sharp, or has little loss, is the plasmon at 9.24 eV.", "Up to 8 eV, the mean ε₂ of the transitions between bands has a local peak of 5.6 at 6.3 eV. It is already over 1 at 0.3 eV, the lowest energy that is looked at, so no onset is given. A clear window, in which it stays under 1 just above the plasmon, is looked for only where the plasmon lies under 5 eV.", "At 633 nm, by axis, ε is −4.6 + 42i across c and 1.7 + 46i along c.", "The absorption of a small sphere of it in water has no strong, clear peak between 0.5 and 5 eV, but rises to 88 μm² per μm³ by 5 eV. The sphere's plasmon needs ε₁ near −3.5 and a small ε₂.", "From 1.19 eV to 1.98 eV, ε₁ is negative for one polarisation and positive for another. But to count as hyperbolic it has to be larger in size than ε₂ in both, and no such range is 0.05 eV wide. Within that stretch it comes nearest at 1.49 eV, where ε is −5.2 + 39i across c and 4.8 + 35i along c."]}, "run_times": {"this_property": ["r²SCAN single point with independent-particle optics (4 atoms, 4,050 k-points, 2,025-point k-mesh for the optics, 73 bands, k·p interpolation between the k-points, spin-polarised): 91 s on 4 vCPUs (AMD EPYC)."]}}